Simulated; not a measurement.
{"formula": "LaCo4B", "space_group": "P6/mmm", "property": "surface energy and work function", "of": {"face": "(0 0 0 1)", "terminations": ["3 Co, with LaB2 at 1.43 Å beneath it as cut", "LaCo2, with 3 Co at 1.95 Å beneath it as cut"]}, "method": {"name": "r²SCAN on a slab", "program": "dft", "known_error": "In our r²SCAN tests on four faces of Fe and Ni, work functions were 0.25 to 1.0 eV too low, and Fe's mean surface energy matched measurement; other magnets' are untested."}, "notes": ["The slab was started in the crystal's magnetic order, and no other was tried at the face.", "The surface stress is rough: in our test on one face of a metal, it went from 0.8 to 1.9 N/m with the mesh and the thickness.", "The moments are sizes, for each element's outermost atoms, however deep those lie. Each is within a sphere whose radius is about 0.4 of its atom's shortest bond, so a change in that bond at the face changes the value by that alone.", "The cut breaks 26.0 Co–Co (2.44 to 2.47 Å), 26.0 La–Co (3.23 to 3.25 Å) and 4.3 La–La (3.38 Å) bonds per nm², for the two new faces together.", "The slab's two sides differ, so its energy and stress are their means, and any pair of numbers is in the order of the terminations.", "The slab is bare and stoichiometric. A learned potential (PET-OMat) chose its cut and starting positions, from which r²SCAN relaxed it, with its middle held. A reconstruction may have been missed, and no other thickness was tried.", "The remaining notes are on the crystal's structure and ground state.", "r²SCAN puts the magnetic metals Cr, Fe and Co too low in energy beside many of their compounds, so one that has been made can seem unstable, most of all where that element is among its competing phases.", "r²SCAN can give a metal moments that are too large, or that the real one lacks, and can choose the wrong order."], "caution": "The crystal's structure or ground state is in some doubt; see the notes after the results.", "values": {"mean_surface_energy_J_per_m2": 1.8, "work_function_eV": [4.47, 3.15], "mean_tensile_surface_stress_averaged_over_directions_N_per_m": 0.4, "outer_atoms_move_out_from_slab_middle_A": [{"Co": -0.1}, {"La": 0.26, "Co": -0.11}], "moment_within_spheres_of_topmost_atoms_μB": [{"Co": {"least": 1, "greatest": 1.4}}, {"Co": 1.9}], "their_moment_within_spheres_in_the_crystal_μB": [{"Co": 1.09}, {"Co": 1.93}]}, "structure": {"cell": {"a": 5.16, "c": 6.766}, "sites": [["La", "1a", 0, 0, 0], ["La", "1b", 0, 0, 0.5], ["Co", "2c", "1/3", "2/3", 0], ["Co", "6i", 0.5, 0, 0.2888], ["B", "2d", "1/3", "2/3", 0.5]], "relaxed_in": "r²SCAN", "starting_structure": "a calculated one from the Materials Project", "slab": {"atoms": 24, "thickness_A": 13.5, "surface_cell": {"a": 5.23, "b": 5.12, "gamma": 120.7}}}, "ground_state": {"method": "r²SCAN", "program": "dft", "energy_above_hull_meV_per_atom": 96, "magnetic_order": "ferromagnetic"}, "notes_on_the_results": {"notes": ["The remaining notes are on the crystal's structure and ground state.", "A distortion to a lower symmetry strains the crystal by up to 1.4% and shifts atoms by up to 0.03 Å, which is averaged out in the structure that is given."]}, "run_times": {"this_property": ["The learned potential PET-OMat, first guess at the structure, which DFT may not use (12 atoms): 9 s on 4 vCPUs (Intel Xeon).", "The learned potential PET-OMat, screening and relaxations of candidate slabs, 3 runs (at most 96 atoms): from 78 s (1 face) to 2.5 min (12 faces) on 16 vCPUs, summing to 5.3 min.", "r²SCAN relaxation in a fixed cell, 3 runs (spin-polarised, cell with vacuum): from 7.4 min (36 atoms, 48 k-points, 8 steps) to 11 min (36 atoms, 48 k-points, 9 steps) on 16 vCPUs, summing to 29 min.", "r²SCAN relaxation in a fixed cell (24 atoms, 64 k-points, spin-polarised, cell with vacuum, 5 steps): 5.0 min on 4 vCPUs (Intel Xeon Platinum 8375C).", "r²SCAN single point, 6 runs (spin-polarised): from 68 s (12 atoms, 1,210 k-points) to 5.8 min (36 atoms, 88 k-points, cell with vacuum) on 16 vCPUs, summing to 18 min.", "r²SCAN single point (36 atoms, 88 k-points, spin-polarised, cell with vacuum): 13 s on one H100 GPU.", "Together these used 14 vCPU-hours and 13 s of an H100.", "These runs were for 4 cuts of its faces together."]}}